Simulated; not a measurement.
{"formula": "MnSc2S4", "space_group": "Fd-3m", "property": "surface energy and band edges", "of": {"face": "(1 1 0)", "termination": "half a plane of S, with half a plane of Sc at 0.10 Å, half a plane of S at 0.20 Å and MnScS2 at 1.97 Å beneath it as cut"}, "method": {"name": "r²SCAN on a slab, with HSE06 for the band edges that are marked so", "program": "dft", "known_error": "Magnets with a gap are untested, and on ten faces of other crystals ionisation energies were on average 0.8 eV too low in r²SCAN and 0.4 eV off in HSE06, and up to 1.7 and 1.1 too low."}, "notes": ["The slab was started in the crystal's magnetic order, and no other was tried at the face.", "The band edges are the crystal's own, and leave out the face's states in the gap.", "The moments are sizes, for each element's outermost atoms, however deep those lie. Each is within a sphere whose radius is about 0.4 of its atom's shortest bond, so a change in that bond at the face changes the value by that alone.", "The cut isn't flat, but goes round some atoms.", "The cut breaks 10.1 Sc–S (2.58 Å) and 2.5 Mn–S (2.42 Å) bonds per nm², for the two new faces together.", "The slab's atoms weren't shaken in DFT, so any distortion that orders the orbitals at the face may have been missed. In our tests with a U on six faces whose ions have a choice of orbitals, shaking lowered two surface energies, by 12 and 23%.", "The slab is bare and stoichiometric. A learned potential (PET-OMat) chose its cut and starting positions, from which r²SCAN relaxed it, with its middle held. A reconstruction may have been missed.", "The remaining notes are on the crystal's structure and ground state.", "r²SCAN can choose the wrong magnetic order, or give one to a crystal that really has none."], "caution": "The crystal's structure or ground state is in some doubt; see the notes after the results.", "values": {"surface_energy_J_per_m2": 0.97, "ionisation_energy_eV": 6.15, "electron_affinity_eV": 4.56, "ionisation_energy_hse06_eV": 6.65, "electron_affinity_hse06_eV": 4.29, "gap_at_face_eV": 0.99, "filled_surface_states_above_valence_top_eV": 0.59, "tensile_surface_stress_averaged_over_directions_N_per_m": -0.2, "outer_atoms_move_out_from_slab_middle_A": {"S": 0.07}, "moment_within_spheres_of_topmost_atoms_μB": {"Mn": 4.14}, "their_moment_within_spheres_in_the_crystal_μB": {"Mn": 4.22}}, "structure": {"origin_choice": 2, "cell": {"a": 10.605}, "sites": [["Mn", "8a", 0.125, 0.125, 0.125], ["Sc", "16d", 0.5, 0.5, 0.5], ["S", "32e", 0.2566, 0.2566, 0.2566]], "relaxed_in": "r²SCAN", "starting_structure": "a measured one from the Crystallography Open Database", "slab": {"atoms": 84, "thickness_A": 22.5, "surface_cell": {"a": 7.5, "b": 10.61, "gamma": 90.0}}}, "ground_state": {"method": "r²SCAN", "program": "dft", "energy_above_hull_meV_per_atom": 0, "magnetic_order": "antiferromagnetic"}, "notes_on_the_results": {"notes": ["The remaining notes are on the crystal's structure and ground state.", "Without a U, the gap in r²SCAN of a compound with moments on an open d shell can be several times too narrow."]}, "run_times": {"this_property": ["The learned potential PET-OMat, first guess at the structure, which DFT may not use (28 atoms): 8 s on 4 vCPUs (Intel Xeon).", "The learned potential PET-OMat, screening and relaxations of candidate slabs, 4 runs: from 79 s (at most 96 atoms, 1 face) to 3.6 min (at most 200 atoms, 3 faces) on 16 vCPUs, summing to 9.9 min.", "r²SCAN single point, 13 runs (spin-polarised): from 11 s (28 atoms, 24 k-points) to 6.3 min (112 atoms, 32 k-points, cell with vacuum) on 16 vCPUs (AMD EPYC), summing to 21 min.", "r²SCAN single point (56 atoms, 18 k-points, spin-polarised): 73 s on 4 vCPUs (Intel Xeon 6975P-C).", "r²SCAN single point (56 atoms, 6 k-points, spin-polarised, cell with vacuum): 4 s on one H100 GPU.", "r²SCAN relaxation in a fixed cell (56 atoms, 6 k-points, spin-polarised, cell with vacuum, 6 steps): 95 s on 16 vCPUs (AMD EPYC).", "r²SCAN relaxation in a fixed cell, 5 runs (6 k-points, spin-polarised, cell with vacuum): from 1.7 min (56 atoms, 6 steps) to 3.9 min (84 atoms, 7 steps) on 16 vCPUs (AMD EPYC), summing to 14 min.", "r²SCAN single point with band energies, 3 runs (6 k-points, spin-polarised, cell with vacuum): from 3.5 min (84 atoms, bands at 14 k-points) to 7.1 min (112 atoms, bands at 17 k-points) on 16 vCPUs (AMD EPYC), summing to 14 min.", "r²SCAN single point with band energies (28 atoms, 18 k-points, bands at 1 k-point, spin-polarised): 24 s on 4 vCPUs (AMD EPYC).", "HSE06 single point (28 atoms, 18 k-points, spin-polarised): 33 s on 32 vCPUs (AMD EPYC).", "HSE06 single point, 3 runs (56 atoms, spin-polarised, cell with vacuum): from 1.9 min (2 k-points) to 3.2 min (4 k-points) on 16 vCPUs (AMD EPYC), summing to 7.6 min.", "Together these used 19 vCPU-hours and 4 s of an H100.", "These runs were for 3 cuts of its faces together."]}}